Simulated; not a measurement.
{"formula": "Sr6N2Te3", "space_group": "I4/mmm", "property": "band gap under pressure", "method": {"name": "r²SCAN+rVV10, from cells of slightly less and more volume with the shape and atoms relaxed, at 0 K", "program": "dft", "known_error": "In our tests of r²SCAN on nine mostly stiff crystals without moments, the gap's dE/d ln V was on average 1.0 eV from the measured one and its dE/dP 7 meV per GPa, though a soft crystal's error per GPa can be many times that."}, "notes": ["The slopes leave out spin–orbit coupling, which can change them.", "The remaining notes are on the crystal's structure and ground state.", "Without spin–orbit coupling, a narrow gap in r²SCAN+rVV10 of a compound of Sb, Te, Hg or Tl can be too wide as well as too narrow."], "caution": "The crystal's structure or ground state is in some doubt; see the notes after the results.", "values": {"gap_slope_with_pressure_meV_per_GPa": -45.3, "gap_slope_with_log_volume_eV": 1.86, "least_direct_gap_slope_with_log_volume_eV": 1.86, "hydrostatic_bulk_modulus_GPa": 41.1}, "structure": {"cell": {"a": 5.017, "c": 26.652}, "sites": [["Sr", "4e", 0, 0, 0.3079], ["Sr", "8g", 0, 0.5, 0.0852], ["N", "4e", 0, 0, 0.3957], ["Te", "2a", 0, 0, 0], ["Te", "4e", 0, 0, 0.179]], "relaxed_in": "r²SCAN+rVV10", "starting_structure": "a calculated one from the Alexandria database"}, "ground_state": {"method": "r²SCAN+rVV10", "program": "dft", "energy_above_hull_meV_per_atom": 70, "band_gap_eV": 1.06, "band_gap_with_spin_orbit_eV": 1.04, "magnetic_order": "none"}, "notes_on_the_results": {"notes": ["With 2% less and more volume (steps of 0.02 in ln V), and the shape and atoms relaxed, the pressure changes by +0.86 and −0.78 GPa, which is a bulk modulus of 41.1 GPa. Each 1% of volume changes a by 0.32% and c by 0.37%.", "The r²SCAN+rVV10 gap changes by −38 meV when squeezed and by +36 meV when stretched, so dE/d ln V is 1.86 eV and dE/dP is −45.3 meV per GPa.", "The gap stays direct, so the least direct gap has nearly the same slope.", "The remaining notes are on the crystal's structure and ground state.", "The crystal lies 70 meV per atom above another structure of this formula, one built by analogy with a form of Ca₆N₂Te₃, in space group R-3c."]}, "run_times": {"this_property": ["r²SCAN+rVV10 relaxation in a fixed cell, 5 runs (11 atoms, 128 k-points): from 9 s (2 steps) to 23 s (3 steps) on 16 vCPUs (AMD EPYC), summing to 72 s.", "r²SCAN+rVV10 single point with band energies, 3 runs (11 atoms, 25 k-points, bands at 20 k-points): 11 to 12 s each on 4 vCPUs (AMD EPYC), summing to 34 s.", "Together these used 21 vCPU-minutes."]}}